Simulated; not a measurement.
{"property": "XPS core-level shifts at a defect", "host": "4H-SiC", "formula": "SiC", "space_group": "P6_3mc", "defect": "B on a site of C next to an interstitial C", "symbol": "B_C–C_i(-1)", "charge": -1, "series": ["Core-level shifts of B in 4H-SiC", "Core-level shifts of the host's atoms around a guest on a site of C next to an interstitial C in 4H-SiC"], "method": "Every value is calculated by DFT, and not measured, in the plane-wave PAW program VASP 6.6.1. The cell has 160 sites, on a lattice from r²SCAN in our DFT code, with one mean-value k-point, a cutoff of 410 eV and the PAW files B_GW, C and Si_GW. The start is the lowest state of this charge in an earlier search of many sites, shapes and spins, in r²SCAN and HSE06. Its relaxation is in the meta-GGA r²SCAN, as a closed shell. That state's bonds, charges and core levels are used to choose at most three atoms, within 5.5 Å of the defect. On that structure, r²SCAN, the screened hybrid HSE06 and the GGA PBEsol give each one's binding energy as the difference of two total energies (ΔSCF), without and with a whole core hole. Its electron leaves the cell, the valence electrons relax, and the atoms and the other core electrons are held. The hole has no spin, and there is no spin–orbit coupling. Such an energy holds a constant of the PAW file, so only its shift is given, from a reference in the same supercell. Our own code aligns each cell with the perfect one by its far atoms' core levels, and takes out the potential of a charged defect's images, as Kumagai and Oba's point charges (Phys. Rev. B 89, 195205) in the crystal's calculated static permittivity. Bader charges are from critic2, with the smooth valence density summed in the whole density's basins, so they can differ from all-electron ones. The warm-ups start from neutral atoms' density, which in a charged cell draws a harmless warning from VASP's mixer (BRMIX).", "definitions": "A positive shift is to a higher binding energy. It's that between two peaks of one sample, with one Fermi level, in the limit of few defects. A defect that moves the Fermi level also moves all the peaks together, which isn't counted. A charged defect's own potential is counted, with no screening by free carriers or by a nearby defect of the other sign. The initial-state part is from the Kohn–Sham core level in the ground state, and the screening part is the rest, which is negative where the electrons screen the hole better than at the reference. The final state is the one that an SCF with a closed shell reached, and there are no satellites, widths or intensities. Few atoms lie beside a dilute defect, so a shift doesn't show that its peak could be seen. A small v is a vacancy.", "lab_check": "This method missed its lab check, whose mark was a mean miss of 25%. On 36 shifts of a host's atom with one or two known bonds changed, r²SCAN's mean miss was 0.63 eV, or 56% of the measured shifts' mean size (59% in HSE06 and 52% in PBEsol). Of the 34 that were measured at 0.3 eV or more, it gave 33 the right sign and 1 almost no shift, but it gave the smaller shift of Si–H in silicon the wrong sign. All are lines of O, C, Si, Ge or As, so no metal's line was checked, and none was measured at a lone defect in a bulk crystal. They are of the same bond at a surface, at an interface or in a film, where its strain, screening and charge differ. Our shift was too large in 13 of the 14 where our defect was charged (mostly O–H), and too small in 15 of the 22 where it was neutral. On 6 shifts between two forms of a guest, mostly in heavily doped or implanted samples, r²SCAN's mean miss was 2.55 eV (89%), with every sign right. Most of that miss is from two shifts in SiO₂ between forms of opposite charge, which it made about 2.5 times too large.", "known_error": "In our tests in r²SCAN, a cell about twice as large moved 35 shifts at 16 charged defects by a mean 0.02 eV (1.5% of their mean size) and at most 0.08, and 12 shifts at 6 neutral ones by a mean 0.04 eV (6%) and at most 0.15, at a deep defect in silicon. A cutoff of 600 eV with harder PAW files for the light elements moved 20 shifts by a mean 0.01 eV (0.7%). Like atoms' core levels in the perfect cells differ by up to 0.04 eV, and mostly by under 0.01, so a shift of under 0.1 eV means little. Searching 61 defects again, with three times the random moves, found a lower state at 7 of their 183 stable charges (4%).", "notes": ["In our test on one pair of gas molecules, the frozen core of this PAW file for B made the B 1s shift 7% larger than all-electron ΔSCF's in PySCF.", "In our tests on a few gas molecules, the frozen core of this PAW file for Si made Si 2p shifts about 10% larger than all-electron ΔSCF's in PySCF with bonds to F or Cl, and about 20% with bonds to O."], "lines": [{"line": "B 1s", "atom": "B2", "which": "the defect's own B", "neighbours_in_r²SCAN": "1 C at 1.45 Å and 2 Si at 1.88 to 1.89 Å", "Bader_charge_in_r²SCAN_e": -0.53, "against": "the line of B_Si(-1) in the same crystal", "shift_eV": {"r²SCAN": -2.26, "HSE06": -2.23, "PBEsol": -2.08}, "agreement_between_methods": "The three methods agree on the sign. They span 0.18 eV, or 8% of their mean size.", "parts_in_r²SCAN_eV": {"initial_state": -2.11, "screening": -0.15}, "alignment_and_images_included_in_r²SCAN_eV": 0.13, "reference_sites_in_r²SCAN": [{"neighbours": "4 C at 1.77 to 1.78 Å", "Bader_charge_e": 1.7}]}, {"line": "C 1s", "atom": "C1", "which": "part of the defect itself, on no site of C's own or sharing one", "neighbours_in_r²SCAN": "1 B at 1.45 Å and 3 Si at 1.78 to 1.93 Å", "Bader_charge_in_r²SCAN_e": -2.73, "against": "the mean line of C's sites in the perfect crystal", "shift_eV": {"r²SCAN": -1.89, "HSE06": -1.97, "PBEsol": -1.75}, "agreement_between_methods": "The three methods agree on the sign. They span 0.22 eV, or 12% of their mean size.", "parts_in_r²SCAN_eV": {"initial_state": -1.79, "screening": -0.1}, "alignment_and_images_included_in_r²SCAN_eV": -0.28, "reference_sites_in_r²SCAN": [{"share": 0.5, "neighbours": "4 Si at 1.88 to 1.90 Å", "Bader_charge_e": -2.73, "shift_from_the_mean_eV": -0.03}, {"share": 0.5, "neighbours": "4 Si at 1.89 Å", "Bader_charge_e": -2.73, "shift_from_the_mean_eV": 0.03}]}, {"line": "Si 2p", "atom": "Si6", "which": "the Si whose bonds the defect changes most, or one of several such, which is on or near a site of its own, 1.9 Å from the nearest part of the defect", "neighbours_in_r²SCAN": "3 C at 1.86 to 1.89 Å and 1 B at 1.89 Å", "Bader_charge_in_r²SCAN_e": 2.61, "against": "the line of Si on the same kind of site in the perfect crystal", "shift_eV": {"r²SCAN": -1.37, "HSE06": -1.38, "PBEsol": -1.27}, "shift_from_the_mean_line_of_all_its_sites_eV": {"r²SCAN": -1.35, "HSE06": -1.36, "PBEsol": -1.25}, "agreement_between_methods": "The three methods agree on the sign. They span 0.11 eV, or 8% of their mean size.", "parts_in_r²SCAN_eV": {"initial_state": -1.23, "screening": -0.14}, "alignment_and_images_included_in_r²SCAN_eV": -0.27, "reference_sites_in_r²SCAN": [{"share": 0.5, "neighbours": "4 C at 1.88 to 1.89 Å", "Bader_charge_e": 2.74, "shift_from_the_mean_eV": -0.02}, {"is_this_atom's": true, "share": 0.5, "neighbours": "4 C at 1.89 to 1.90 Å", "Bader_charge_e": 2.73, "shift_from_the_mean_eV": 0.02}]}], "structure_in_r²SCAN": {"shape": "One C lies between the sites, with 1 B at 1.45 Å and 3 Si at 1.78 to 1.93 Å. One B lies 0.44 Å from a 4-fold site of C, with 1 C at 1.45 Å and 2 Si at 1.88 to 1.89 Å. Those two atoms are 1.45 Å apart. The site of C that holds B is of kind 2 of 2, which has 4 Si at 1.89 Å in the perfect crystal.", "largest_force_eV_per_Å": 0.01, "triplet_above_the_closed_shell_at_this_structure_and_k_point_eV": 1.46, "nearest_and_most_shifted_atoms": {"columns": "atom, x, y and z (Å from the defect's middle), Bader charge (e), and initial-state shift (eV; B 1s, C 1s and Si 2p) from its own site in the perfect crystal, or for one of the defect's own atoms from its reference", "rows": ["C1 0.004 0.413 0.595 -2.73 -1.79", "B2 -0.004 -0.413 -0.595 -0.53 -2.11", "Si3 -1.653 1.025 0.415 +2.74 -0.55", "Si4 1.658 1.036 0.414 +2.74 -0.54", "Si5 -0.002 -0.052 -2.437 +2.62 -1.05", "Si6 -0.007 -2.094 0.266 +2.61 -1.23", "Si7 -0.002 0.011 2.485 +2.71 -0.63", "C8 1.700 0.933 2.293 -2.70 -0.93", "C9 -1.700 0.931 2.292 -2.71 -0.94", "C10 -0.004 -1.895 2.146 -2.72 -0.65", "C11 -1.576 -0.952 -2.936 -2.73 -0.30", "C12 1.570 -0.950 -2.937 -2.73 -0.30", "C13 1.595 -2.800 -0.371 -2.75 -0.45", "C14 -1.609 -2.815 -0.369 -2.75 -0.43", "C15 -1.567 2.690 -0.381 -2.76 -0.42", "C16 1.575 2.707 -0.381 -2.76 -0.39", "C17 -0.005 -0.034 4.609 -2.65 -0.60"]}, "references": {"B_Si(-1)": "One B lies on a 4-fold site of Si, with 4 C at 1.77 to 1.78 Å. The site of Si that holds B is of kind 2 of 2, which has 4 C at 1.89 to 1.90 Å in the perfect crystal."}, "primitive_cell_Å": ["3.0779 0.0000 0.0000", "-1.5390 2.6655 0.0000", "0.0000 0.0000 10.0772"], "supercell_matrix": [[0, 4, 0], [2, -1, -1], [-5, -2, 0]], "nearest_image_Å": 12.3}, "run_times": ["r²SCAN relaxation in VASP, with core levels and a triplet's single point, 2 runs (160 to 161 atoms): 277 to 294 s each on 16 vCPUs (AMD EPYC).", "r²SCAN relaxation of the perfect cell in VASP, with core levels and Bader charges (160 atoms): 369 s on 16 vCPUs (AMD EPYC).", "r²SCAN single point in VASP, and its Bader charges in critic2, 3 runs (160 to 161 atoms): 208 to 231 s each on 16 vCPUs (AMD EPYC).", "r²SCAN single points without a core hole and with each, in VASP, from a semilocal warm-up, 4 runs (160 to 161 atoms): 379 to 752 s each on 16 vCPUs (AMD EPYC, Intel Xeon).", "HSE06 single point without a core hole, in VASP, from a semilocal warm-up, 3 runs (160 to 161 atoms): 400 to 764 s each on 16 vCPUs (AMD EPYC).", "HSE06 single point with a core hole, in VASP, from a semilocal warm-up, 8 runs (160 to 161 atoms): 397 to 755 s each on 16 vCPUs (AMD EPYC).", "PBEsol single points without a core hole and with each, in VASP, from a semilocal warm-up, 4 runs (160 to 161 atoms): 162 to 249 s each on 16 vCPUs (AMD EPYC).", "PBEsol single point without a core hole, in VASP, from a semilocal warm-up (160 atoms): 72 s on 16 vCPUs (AMD EPYC)."]}